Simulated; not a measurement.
{"formula": "Sc2O3", "space_group": "Ia-3", "property": "point defect", "of": {"defect": "Si on O's site"}, "method": {"name": "DD-RSH-CAM supercell at one k-point, with the atoms relaxed from where r²SCAN left them after a search in PBEsol, and corrected for its size, with r²SCAN's changes of energy in a larger supercell of 160 atoms", "program": "VASP 6.6.1, with our DFT code for the band gap and the permittivities, and pydefect 0.10.1 for the correction", "known_error": "This sort of defect wasn't checked systematically, but donors' levels deeper than 0.1 eV were 0.4 eV from measured ones on average, and anion vacancies' 0.2 eV; those tests had no larger supercell and no relaxation in the hybrid. This method failed a later check on impurities of many sorts, though it would have passed without the cases in Ge. It missed 6 of 24 measured levels, and we allowed at most a fifth. With each missed one put at a band edge, it was off by 19% of the gap on average, and a guess of mid-gap by 28%. That leaves out 82 more, which it hadn't settled or hadn't been run for. Of the 17 in hosts other than Ge it missed 3, and was off by 14%, against that guess's 25%."}, "notes": ["The remaining notes are on the crystal's structure and ground state.", "The gap in r²SCAN is typically 20 to 30% too narrow, by our tests."], "caution": "Some of these results are doubtful; see the notes after them.", "values": {"host_band_gap_eV": 7.29, "stable_charges": [4, 3, 0, -1, -2], "further_charges_may_be_stable": true, "transition_levels": [{"charges": "+4/+3", "above_valence_band_eV": 4.58, "below_conduction_band_eV": 2.71}, {"charges": "+3/0", "above_valence_band_eV": 4.75, "below_conduction_band_eV": 2.53}, {"charges": "0/-1", "above_valence_band_eV": 5.86, "below_conduction_band_eV": 1.43}, {"charges": "-1/-2", "above_valence_band_eV": 5.92, "below_conduction_band_eV": 1.37}]}, "structure": {"cell": {"a": 9.836}, "sites": [["Sc", "8a", 0, 0, 0], ["Sc", "24d", 0.2859, 0, 0.25], ["O", "48e", 0.0955, 0.1415, 0.6312]], "relaxed_in": "r²SCAN", "starting_structure": "a measured one from the Crystallography Open Database"}, "ground_state": {"method": "r²SCAN", "program": "our DFT code", "energy_above_hull_meV_per_atom": 0, "magnetic_order": "none"}, "notes_on_the_results": {"notes": ["Charges from +4 to −2 were calculated, in a supercell of 80 atoms whose images lie 9.8 Å apart. There, at one mean-value k-point, away from Γ, VASP relaxed 57 defect structures with PBEsol, and then, with r²SCAN, the best at each charge that the defect held. A relaxation stops, often at its first step in the second functional, once it is predicted to gain under 4 meV more in the first or 8 meV in the second, and that gain is counted. One that runs out of steps may have up to 50 meV left. The size correction (after Kumagai and Oba) uses a static permittivity of 15.6.", "VASP then relaxed the perfect cell and seven of the defect's structures in DD-RSH-CAM, on the same lattice. The perfect cell's atoms moved by up to 0.02 Å, which gained 0.05 eV, and the defect's structures were given the same moves beforehand. The valence-band top is the perfect cell's highest level, moved by r²SCAN's step from its k-point to the true top. The gap of 7.29 eV is DD-RSH-CAM's by our DFT code on r²SCAN's structure, plus the 0.05 eV by which relaxing widened it at the cell's k-point. DD-RSH-CAM's share of exact exchange falls from 100% at short range to 24% at long range, which is the inverse of the crystal's electronic permittivity, and is half way between at 0.3 Å.", "With r²SCAN, VASP also relaxed the states that are stable or nearly so in a larger supercell, of 160 atoms whose images lie 13.9 Å apart, and corrected them likewise. That changed their energies by +0.20 eV at +4, +0.17 eV at +3, +0.09 eV at +2, −0.03 eV at +1, −0.07 eV at 0, −0.06 eV at −1 and −0.02 eV at −2. DD-RSH-CAM wasn't run in that cell, and its energies at those charges are given the same changes.", "As the Fermi level rises through the gap, the defect's charge goes from +4 to +3, then 0, then −1, then −2. (+4/+3) lies 4.58 eV above the valence-band top and 2.71 eV below the conduction-band bottom. (+3/0) lies 4.75 eV above the valence-band top and 2.53 eV below the conduction-band bottom. It takes more than one electron at once (negative U), and there the charge +2 lies 0.13 eV higher and +1 lies 0.33 eV higher. (0/−1) lies 5.86 eV above the valence-band top and 1.43 eV below the conduction-band bottom. (−1/−2) lies 5.92 eV above the valence-band top and 1.37 eV below the conduction-band bottom.", "Counting from the valence-band top, the study from r²SCAN's energies, in HSE06's gap of 5.7 eV, has (+4/+3) at 3.53 eV; (+3/0) at 3.66 eV; (0/−1) at 4.65 eV; (−1/−2) at 4.85 eV. That puts (+4/+3) 2.16 eV, (+3/0) 2.03 eV, (0/−1) 1.05 eV and (−1/−2) 0.84 eV below HSE06's conduction-band bottom.", "At a charge of −2, it has 4 Sc at 2.37 to 2.75 Å and 1 O at 2.44 Å, where O had 4 Sc at 2.08 to 2.15 Å, and lies 0.8 Å off the site. At a charge of −1, with one unpaired electron and 82% of the atoms' spin on four Sc, one O and one Si, it has 1 O at 1.90 Å, where O had 4 Sc at 2.08 to 2.15 Å (of which 4 Sc are now 2.37 to 3.13 Å away), and lies 1.1 Å off the site. At a charge of 0, it has 1 O at 1.76 Å, where O had 4 Sc at 2.08 to 2.15 Å (of which 4 Sc are now 2.41 to 3.32 Å away), and lies 1.2 Å off the site. At a charge of +3, with one unpaired electron and 58% of the atoms' spin on two Sc, it has 3 O at 1.64 to 1.67 Å, where O had 4 Sc at 2.08 to 2.15 Å (of which 4 Sc are now 2.60 to 4.48 Å away), and lies 2.2 Å off the site. At a charge of +4, it has 3 O at 1.65 to 1.67 Å, where O had 4 Sc at 2.08 to 2.15 Å (of which 4 Sc are now 2.60 to 4.50 Å away), and lies 2.1 Å off the site.", "At a charge of +2 it can rearrange, but the best such structure that was found misses being stable by 0.13 eV where it comes nearest: it has 2 O at 1.69 to 1.73 Å, where O had 4 Sc at 2.08 to 2.15 Å (of which 4 Sc are now 2.57 to 3.68 Å away), and lies 1.5 Å off the site.", "The defect's own relaxation in DD-RSH-CAM gained 0.07 eV at +4, 0.08 eV at +3, 0.07 eV at +2, 0.05 eV at +1, 0.04 eV at 0, 0.02 eV at −1 and 0.05 eV at −2.", "The following capture's numbers are only for information, and aren't settled, since one of its two states isn't counted as stable. At a charge of 0 the defect can capture a hole from the valence-band top, which frees 4.43 eV. The atoms then move, by 2.1 amu^½ Å in mass-weighted distance, and give 0.91 eV to phonons, so the emission peaks at 3.52 eV. Of that relaxation, 0.35 eV is the correction for the cell's size, mostly for the ions' polarisation beyond it. The motion and its forces are only those within the cell. By the forces that set off that motion, the phonons' mean energy is 65 meV, and so the Huang–Rhys factor is 14. That makes the band 0.57 eV wide at half its height in the cold, and 0.62 eV at 300 K. The two states' parabolas cross 3.4 eV up, which is the classical barrier to capture without light. Any error in DD-RSH-CAM's gap passes into these energies. This capture is at the level (+1/0), 4.43 eV above the valence-band top and 2.86 eV below the conduction-band bottom. That isn't among the levels above, since the state at a charge of +1 misses being stable by 0.33 eV where it comes nearest. In that state, with one unpaired electron and 38% of the atoms' spin on one Si, it has 1 O at 1.71 Å, where O had 4 Sc at 2.08 to 2.15 Å (of which 4 Sc are now 2.43 to 3.34 Å away), and lies 1.2 Å off the site.", "No charge more positive than +4 was calculated, though it may reach one, so a level may be missing. At a charge of +3 and +4 it has moved so far that it is really an interstitial beside a vacancy. Only the nearest neighbours are listed, so longer bonds may be left out.", "The charge −1 is stable by only 0.03 eV, which is within this method's error, so it may not be stable at all. In our tests on nine oxides of Zn, Cd or main-group metals, DD-RSH-CAM's gap was always wider than the measured one, by 0.7 eV on average. So this gap may be too wide, and levels may lie nearer one edge or both than is given.", "The functionals r²SCAN, HSE06 and DD-RSH-CAM agree that this defect can turn positive (a donor level) or negative (an acceptor level), and that it is stable at a charge of +4, +3, 0, −1 and −2. A level counts here however deep it is, and needn't dope the crystal. Further charges may be stable in each. Of the levels that can be compared, (−1/−2) differs most: r²SCAN, HSE06 and DD-RSH-CAM put it 85%, 87% and 81% of the way up their gaps, and differ by 6% of the gap. These results aren't independent: each hybrid starts from r²SCAN's structures and spins and tries no other charge, and r²SCAN takes HSE06's band edges.", "The remaining notes are on the crystal's structure and ground state.", "Only estimates put some other structures of this formula higher, so one may still be lower. They rest partly on a stored DFT result in ABINIT's r²SCAN, shifted by a fit to the scale of our DFT code's r²SCAN, and partly on a structure that a learned potential relaxed, and DFT didn't."]}, "run_times": {"this_property": ["Our DFT code, r²SCAN DFPT permittivity and Born charges with their ground state (40 atoms, 3×3×3 k-mesh, further k-points of its own for the field's response): 35 s on 16 vCPUs (AMD EPYC).", "Our DFT code, RPA@r²SCAN dielectric matrix at one q-point with its ground state (40 atoms, 1 k-point, 1,985 empty bands, 150 eV screening cutoff): 77 s on 16 vCPUs (Intel Xeon).", "Our DFT code, DD-RSH-CAM single point (40 atoms, 3×3×3 k-mesh): 1.9 min on 16 vCPUs (AMD EPYC).", "Our DFT code, DD-RSH-CAM's screened stand-in single point with band energies (40 atoms, 3×3×3 k-mesh, bands at 3 k-points): 4.7 min on 16 vCPUs (Intel Xeon).", "Our DFT code, r²SCAN single point (40 atoms, 3×3×3 k-mesh): 9 s on 4 vCPUs (AMD EPYC).", "Our DFT code, HSE06 single point with band energies (40 atoms, 3×3×3 k-mesh, bands at 3 k-points): 2.1 min on 16 vCPUs (AMD EPYC).", "Our DFT code, r²SCAN single point with band energies (40 atoms, 4×4×4 k-mesh, bands at 4 k-points): 6 s on 16 vCPUs (AMD EPYC).", "Our DFT code, r²SCAN DFPT Γ-point phonons, permittivity and Born charges with their ground state (40 atoms, 3×3×3 k-mesh, further k-points of its own for the field's response): 77 s on 16 vCPUs (AMD EPYC).", "pydefect, finite-size charge corrections, 63 runs: 1 to 3 s each on 4 vCPUs, summing to 2.5 min.", "Its runs, timed or not, include those on the perfect crystal, and the semilocal search for the defect's structures."]}}